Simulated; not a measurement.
{"formula": "CaAu2In2", "space_group": "P2_1/m", "property": "relaxed structure and formation energy", "method": {"name": "r²SCAN", "program": "our DFT code", "known_error": "On alloys and other crystals with few anions or none in our tests, it missed measured formation enthalpies by 0.05 eV per atom and volumes by 1.5% on average. Its competing phases and elements may have used any of our builds. Put on one zero, their energies agreed within 0.13 meV per atom in nine of ten, but about one magnetic run in fifty ended in another state."}, "notes": ["The values with spin–orbit coupling rest on a further run, with no atom moved. All the others leave it out. In our tests on six compounds, our DFT code and VASP differed by 0.01 eV per atom on average in the coupling's effect on the formation energy.", "The hull is built from a list of measured and predicted phases of these elements, in the same method. Most of those were relaxed by a learned potential and then loosely by DFT, which in a few left the potential's cell as it was.", "In our tests the cohesive energies of 22 transition metals missed by 0.4 eV per atom on average, and a compound carries its elements' errors in proportion.", "The states at the Fermi level are averaged over about 0.1 eV.", "A label such as Au1 counts that element's sites, in the structure's order.", "The formation energy is relative to fcc Ca, fcc Au and tetragonal In."], "values": {"formation_energy_eV_per_atom": -0.563, "energy_above_hull_meV_per_atom": 38, "cohesive_energy_eV_per_atom": 3.31, "band_gap_eV": 0.0, "states_at_fermi_level_per_eV_per_atom": 0.29, "unenhanced_sommerfeld_coefficient_mJ_per_K2_per_mol_of_atoms": 0.69, "density_g_per_cm3": 9.38, "volume_Å3_per_atom": 23.5, "magnetic_order": "none", "formation_energy_with_spin_orbit_eV_per_atom": -0.574, "band_gap_with_spin_orbit_eV": 0.0, "states_at_fermi_level_with_spin_orbit_per_eV_per_atom": 0.29, "dimensions_of_bonding": 3, "is_polar": false, "nearest_neighbours_Å": {"Au–In": 2.72, "Ca–Au": 3.03}, "neighbours": {"Ca": "6 Au at 3.03 to 3.40 Å and 6 In at 3.34 to 3.56 Å", "Au1": "5 In (1 at 2.72, 2 at 2.75 and 2 at 2.90 Å) and 3 Ca (2 at 3.08 and 1 at 3.40 Å)", "Au2": "4 In (3 at 2.84 and 1 at 2.88 Å), 2 Au at 3.02 Å and 3 Ca (1 at 3.03 and 2 at 3.17 Å)", "In1": "5 Au (1 at 2.75, 3 at 2.84 and 1 at 2.88 Å), 3 Ca (1 at 3.34 and 2 at 3.56 Å) and 1 In at 3.43 Å", "In2": "4 Au (1 at 2.72, 1 at 2.75 and 2 at 2.90 Å), 3 In (2 at 3.06 and 1 at 3.43 Å) and 3 Ca (2 at 3.46 and 1 at 3.55 Å)"}, "lowest_mixture_of_other_formulas": [{"formula": "Ca2Au3In4", "space_group": "Pnma", "share_of_atoms": 0.623, "formation_energy_eV_per_atom": -0.626, "structure_is_from": "the Materials Project"}, {"formula": "Ca4Au10In3", "space_group": "Cmce", "share_of_atoms": 0.262, "formation_energy_eV_per_atom": -0.668, "structure_is_from": "the Materials Project"}, {"formula": "AuIn2", "space_group": "Fm-3m", "share_of_atoms": 0.115, "formation_energy_eV_per_atom": -0.312, "structure_is_from": "the Materials Project"}], "energy_above_that_mixture_meV_per_atom": 38}, "structure": {"cell": {"a": 5.343, "b": 4.814, "c": 9.418, "beta": 104.04}, "sites": [["Ca", "2e", 0.1864, 0.25, 0.2648], ["Au", "2e", 0.1159, 0.25, 0.8961], ["Au", "2e", 0.6736, 0.25, 0.5106], ["In", "2e", 0.2179, 0.25, 0.6232], ["In", "2e", 0.6458, 0.25, 0.9598]], "relaxed_in": "r²SCAN", "before_relaxation": {"source": "a calculated one from the Alexandria database", "space_group": "P2_1/m", "cell": {"a": 5.387, "b": 4.89, "c": 9.526, "beta": 105.19}, "sites": [["Ca", "2e", 0.1934, 0.25, 0.2623], ["Au", "2e", 0.1169, 0.25, 0.8935], ["Au", "2e", 0.6788, 0.25, 0.5166], ["In", "2e", 0.2235, 0.25, 0.6228], ["In", "2e", 0.6497, 0.25, 0.9602]]}}, "notes_on_the_results": {"notes": ["DFT reaches this structure both by itself and after a learned potential has taken the relaxation's first steps. No distortion of lower symmetry was looked for, except any that an order of spins or orbitals brings, so the crystal may be unstable against one.", "Another structure of this formula, one built by analogy with a form of SrAu₂In₂, in space group Pnma, lies 28 meV per atom below the crystal. That structure has a formation energy of −0.590 eV per atom and 23.5 Å³ per atom, and is listed with 20 atoms in its primitive cell. On its own mesh of k-points, that structure's gap is zero in r²SCAN.", "No lower state came from starting with parallel spins.", "Its electrons could fill whole bands, but these overlap the next by at least 1.73 eV."]}, "run_times": {"relaxation_and_ground_state": ["The learned potential PET-MAD, first guess at the structure, which DFT may not use (10 atoms): 30 s on 4 vCPUs (AMD EPYC).", "Our DFT code, r²SCAN single point, 3 runs (10 atoms): from 15 s (144 k-points, light settings) to 19 s (48 k-points, spin-polarised) on 4 vCPUs (AMD EPYC), summing to 50 s.", "Our DFT code, r²SCAN single point, 3 runs (10 atoms): from 7 s (400 k-points) to 11 s (144 k-points, spin-polarised, light settings) on 16 vCPUs, summing to 25 s.", "Our DFT code, r²SCAN relaxation, 3 runs (10 atoms): from 5 s (60 k-points, 5 steps) to 27 s (400 k-points, 5 steps) on 16 vCPUs (AMD EPYC), summing to 44 s.", "Our DFT code, r²SCAN single point with band energies (10 atoms, 196 k-points, bands at 274 k-points): 48 s on 16 vCPUs (Intel Xeon).", "Our DFT code, r²SCAN single point with density of states (10 atoms, 90 k-points, 720-point k-mesh for the density of states): 25 s on 16 vCPUs (AMD EPYC).", "Our DFT code, r²SCAN+SOC single point with density of states (10 atoms, 90 k-points, 720-point k-mesh for the density of states): 47 s on 16 vCPUs (AMD EPYC).", "Together these used 56 vCPU-minutes."]}}